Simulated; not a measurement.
{"formula": "Rh5Pt6In", "space_group": "Cmmm", "property": "plasma frequency and Fermi velocity", "method": {"name": "r²SCAN", "program": "The DFT code and BoltzTraP2 26.3.1", "known_error": "In our tests on 28 metals, its plasma frequencies missed the measured ones by 13% in the median and were mostly too high, most of all in the magnets Fe and FeSn, at 1.7 and 2.6 times the measured."}, "notes": ["BoltzTraP2 interpolated the bands from 3474 irreducible k-points. The sums over the Fermi surface are at 300 K, without spin–orbit coupling. The plasma frequency is Drude's, unscreened. All electrons are taken to have one mean free path λ, which isn't calculated. Correlations that make electrons heavier are left out.", "These are the figures of the magnetic order that is given, and can change much with that order.", "The remaining notes are on the crystal's structure and ground state.", "The magnetic orders were compared without spin–orbit coupling, which is strong on Rh, and can change which is lowest.", "r²SCAN can give a metal moments that are too large, or that the real one lacks, and can choose the wrong order."], "caution": "The crystal's structure or ground state is in some doubt; see the notes after the results.", "structure": {"cell": {"a": 3.901, "b": 11.698, "c": 7.909}, "sites": [["Rh", "2a", 0, 0, 0], ["Rh", "4i", 0, 0.3334, 0], ["Rh", "4j", 0, 0.3301, 0.5], ["Pt", "4l", 0, 0.5, 0.2413], ["Pt", "8n", 0, 0.1684, 0.2472], ["In", "2d", 0, 0, 0.5]], "relaxed_in": "r²SCAN", "starting_structure": "a calculated one from the Alexandria database"}, "values": {"plasma_frequency_eV": 4.74, "rms_fermi_velocity_1e5_m_per_s": 3.2, "resistivity_times_mean_free_path_1e-16_ohm_m2": 8.13, "lowest_plasma_frequency_eV": 4.56, "highest_plasma_frequency_eV": 5.07, "resistivity_times_mean_free_path_along_best_axis_1e-16_ohm_m2": 7.61, "resistivity_times_mean_free_path_along_worst_axis_1e-16_ohm_m2": 8.49, "spin_polarisation_of_current_percent": 19}, "ground_state": {"method": "r²SCAN", "program": "dft", "energy_above_hull_meV_per_atom": 44, "magnetic_order": "ferromagnetic", "kind_of_order_is_decided_in_this_method": false}, "notes_on_the_results": {"notes": ["The plasma frequency is 5.07 eV along a, 4.57 along b and 4.56 along c, with a root mean square of 4.74.", "The resistivity times λ is 7.61 × 10⁻¹⁶ Ω m² along a, 8.34 along c and 8.49 along b, with a harmonic mean of 8.13.", "The mean plasma frequency is 3.65 eV for the majority spin and 3.02 eV for the minority spin, which add in squares. In these sums the two spins have 0.64 and 0.62 states per eV and atom, with root-mean-square velocities of 3.47 and 2.90 × 10⁵ m/s. With one relaxation time, the current's spin polarisation is 19%, in favour of the majority spin.", "The remaining notes are on the crystal's structure and ground state.", "The magnetic order is undecided, since the lowest states are too close to rank with confidence."]}, "run_times": {"this_property": ["r²SCAN single point with band energies, 21 runs (12 atoms, 600 k-points, spin-polarised): from 30 s (bands at 386 k-points) to 98 s (bands at 320 k-points) on 16 vCPUs, summing to 24 min.", "BoltzTraP2, band interpolation and Boltzmann transport, 4 runs (12 atoms): from 6 s (25 bands, 81 irreducible k-points) to 22 s (26 bands, 1,326 irreducible k-points) on 4 vCPUs, summing to 50 s.", "BoltzTraP2, band interpolation and Boltzmann transport (12 atoms, 26 bands, 3,474 irreducible k-points): 47 s on 32 vCPUs (AMD EPYC).", "Together these used 6.9 vCPU-hours."]}}